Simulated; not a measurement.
{"series": "Capture at the levels of As_Si–N_i in 4H-SiC", "what_changes": "the charge", "about": "These values are gathered from the members' own records, and the series may have further members that aren't given here. A pair of members is compared in the methods that have both. The methods disagree on it if two put it in opposite orders, each by more than any stated margin, and it's otherwise too close to tell if one is within that margin. Signs are counted likewise. A percentage is null where the mean size is within the margin. Agreement between methods doesn't show that they're right.", "quantities": [{"quantity": "the level above the valence band, in eV", "methods_and_checks": ["DFT, in supercells of 120 to 224 sites, with the screened hybrid HSE06, r²SCAN with 1/ε∞ of exact exchange (DD-r²SCAN), the middle-range hybrid HISS and plain r²SCAN. Each has its own band edges and its own curves, along the line between the two charges' minima. A small v is a vacancy. HSE06's levels passed their lab check, missing 55 measured ones, mostly in Si, Ge and GaN, by 0.13 eV on average (10% of the gap), while HISS's and r²SCAN's failed it. HSE06's differences within a host missed by 0.14 eV, nearly their own mean size, its only three in oxides were about 0.4 eV too shallow, and no gate oxide or silicon nitride was checked."], "members": [{"member": "(+2/+1)", "note": "It lies on the quasi-cubic site of Si. Its own record has further notes. It's outside the gap in r²SCAN.", "DD-r²SCAN": 0.28, "HISS": 0.37, "r²SCAN": -0.09}, {"member": "(+1/0)", "note": "It lies on the quasi-cubic site of Si. Its own record has further notes.", "HSE06": 1.7, "DD-r²SCAN": 1.92, "HISS": 2.1, "r²SCAN": 1.36}]}, {"quantity": "the mean of the two charges' relaxation energies, in eV", "methods_and_checks": ["DFT, in supercells of 120 to 224 sites, with the screened hybrid HSE06, r²SCAN with 1/ε∞ of exact exchange (DD-r²SCAN), the middle-range hybrid HISS and plain r²SCAN. Each has its own band edges and its own curves, along the line between the two charges' minima. A small v is a vacancy. These missed their lab check: 20 in HSE06, mostly in GaN, were too large by 0.17 eV on average (53% of their mean), as an offset and not a factor, though changes within a host were good to 28%."], "members": [{"member": "(+2/+1)", "note": "It lies on the quasi-cubic site of Si. Its own record has further notes.", "HSE06": 0.47, "DD-r²SCAN": 0.47, "HISS": 0.54, "r²SCAN": 0.4}, {"member": "(+1/0)", "note": "It lies on the quasi-cubic site of Si. Its own record has further notes.", "HSE06": 0.82, "DD-r²SCAN": 0.86, "HISS": 0.9, "r²SCAN": 0.8}], "agreement": {"margin": 0.03, "all methods": {"on_each_member's_sign": {"agree": 2, "disagree": 0}, "on_each_pair's_order": {"disagree": 0}}, "DD-r²SCAN against HSE06": {"on_each_member's_sign": {"agree": 2, "disagree": 0}, "on_each_pair's_order": {"disagree": 0}, "mean_difference": 0.02, "mean_absolute_difference_as_percent_of_the_mean_size": 3.1, "mean_absolute_difference_in_changes_between_members_as_percent_of_their_mean_size": 11.4}, "HISS against HSE06": {"on_each_member's_sign": {"agree": 2, "disagree": 0}, "on_each_pair's_order": {"disagree": 0}, "mean_difference": 0.075, "mean_absolute_difference_as_percent_of_the_mean_size": 11.6, "mean_absolute_difference_in_changes_between_members_as_percent_of_their_mean_size": 2.9}, "r²SCAN against HSE06": {"on_each_member's_sign": {"agree": 2, "disagree": 0}, "on_each_pair's_order": {"disagree": 0}, "mean_difference": -0.045, "mean_absolute_difference_as_percent_of_the_mean_size": 7.0, "mean_absolute_difference_in_changes_between_members_as_percent_of_their_mean_size": 14.3}}}, {"quantity": "the classical barrier to capturing a hole, in eV, where the level is in the gap and the curves give one under 2.5", "methods_and_checks": ["DFT, in supercells of 120 to 224 sites, with the screened hybrid HSE06, r²SCAN with 1/ε∞ of exact exchange (DD-r²SCAN), the middle-range hybrid HISS and plain r²SCAN. Each has its own band edges and its own curves, along the line between the two charges' minima. A small v is a vacancy. These missed their lab check: half of 16 in HSE06 were 0.12 to 2.3 eV where the measured activation energy is under 0.09, so a high one doesn't show that the real capture is slow."], "members": [{"member": "(+2/+1)", "note": "It lies on the quasi-cubic site of Si. Its own record has further notes.", "HSE06": 0.02, "DD-r²SCAN": 0.02, "HISS": 0.01}, {"member": "(+1/0)", "note": "It lies on the quasi-cubic site of Si. Its own record has further notes. HSE06's, DD-r²SCAN's, HISS's and r²SCAN's rest on an extended curve.", "r²SCAN": 0.09}]}]}